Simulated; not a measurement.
{"formula": "LiBH2", "space_group": "Cm", "property": "effective masses", "method": {"name": "r²SCAN without spin–orbit coupling or phonons, as the bare bands' conductivity masses, averaged over each edge's carriers at 300 K", "program": "The DFT code and BoltzTraP2 26.3.1", "known_error": "In our tests against HSE06 with spin–orbit coupling, r²SCAN's mean masses were 8% off for the electrons of 12 semiconductors and 13% off for the holes of nine, which were mostly too light."}, "notes": ["A carrier's mass is the harmonic mean over directions.", "The distance to the next band is the least at one k-point, among the states within 0.1 eV of the edge.", "Coordinates of k are in the reciprocal axes of the conventional cell.", "The remaining notes are on the crystal's structure and ground state.", "The gap in r²SCAN is typically 20 to 30% too narrow, by our tests."], "structure": {"cell": {"a": 8.154, "b": 3.139, "c": 4.885, "beta": 97.82}, "sites": [["Li", "2a", 0, 0, 0], ["Li", "2a", 0.2683, 0, 0.444], ["B", "2a", 0.004, 0, 0.5024], ["B", "2a", 0.5169, 0, 0.3252], ["H", "2a", 0.1183, 0, 0.7011], ["H", "2a", 0.4026, 0, 0.1194], ["H", "2a", 0.6405, 0, 0.196], ["H", "2a", 0.8784, 0, 0.6253]], "relaxed_in": "r²SCAN", "starting_structure": "a calculated one from the Alexandria database"}, "values": {"electron_mass_mₑ": 0.52, "electron_masses_by_direction_mₑ": {"at 11° from the normal to the ab plane": 0.28, "at 11° from a": 0.82, "along b": 1.1}, "electron_density_of_states_mass_mₑ": 0.62, "effective_density_of_conduction_states_at_300_K_per_cm3": 1.2e+19, "conduction_bottom_at": "zone-boundary point k = (1, 0, 0)", "distance_to_the_next_conduction_band_eV": 2.84, "hole_mass_mₑ": 0.61, "hole_masses_by_direction_mₑ": {"along b": 0.21, "at 6° from a": 4.8, "at 6° from the normal to the ab plane": 14}, "hole_density_of_states_mass_mₑ": 2.2, "effective_density_of_valence_states_at_300_K_per_cm3": 8e+19, "valence_top_at": "zone-boundary point k = (0, 0, 0.5)", "distance_to_the_next_valence_band_eV": 1.02}, "ground_state": {"method": "r²SCAN", "program": "dft", "energy_above_hull_meV_per_atom": 57, "magnetic_order": "none"}, "run_times": {"this_property": ["r²SCAN single point with band energies, 5 runs (8 atoms, 162 k-points): from 6 s (bands at 254 k-points) to 10 s (bands at 320 k-points) on 4 vCPUs (Intel Xeon), summing to 41 s.", "BoltzTraP2, band interpolation and Boltzmann transport (8 atoms, 2 bands, 721 irreducible k-points): 12 s on 4 vCPUs (AMD EPYC).", "Together these used 3.5 vCPU-minutes."]}}